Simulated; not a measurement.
{"film": "amorphous In–Ga–Zn oxide (In:Ga:Zn = 2:1:3)", "defect": "one added H", "method": "Plane-wave PAW DFT in VASP 6.6.1, with the potentials In_d, Ga_d_GW, Zn, O and H, at 450 eV, in a periodic amorphous cell of about 72 metal atoms, made self-consistent at the one k-point (¼, ¼, ¼). Each run begins with a rough one in PBEsol, which in a charged cell gives a BRMIX warning, as it starts from neutral atoms. Every run is a single point at a structure that r²SCAN relaxed in our DFT code, in a cell that a learned potential had quenched. A defect's structure is a minimum from a search about one site. It needn't be the lowest there, nor its charge the stable one. The cell has one defect for about 100 O, and a uniform background cancels any charge. Its O are matched to the perfect film's by the least movement, which also names any vacant site, and a distance from the defect is from the nearest of that site and its H. r²SCAN and LAK are meta-GGAs, and HSE06 is a screened hybrid. A shift is a core electron's binding energy, as XPS sees it, less its element's mean in the perfect cell. An initial-state shift has no hole, and is that of the depth of r²SCAN's 1s level, for the metals too. A shift with the hole comes from the cost in total energy of taking an electron from one atom's O 1s, In 3d, Ga 2p or Zn 2p shell and out of the cell, while the valence electrons relax, without spin, and the atoms and the other core electrons are held. That cost less the 1s level's depth is set against its mean over eight O, or two atoms of that metal, drawn at random from the perfect cell, and the difference is added to the initial-state shift. A defect's cell is aligned with the perfect one on the levels of the half of the atoms that lie furthest from the defect. The atoms described are any hydroxyl's O, the nearest metal to any H on metal and, where electrons are trapped, the nearby metal or pair of metals whose spheres gain most s electrons in r²SCAN. Beside an H, those must also match the metals that hold the electrons in our DFT code. If that leaves no O or no metal, the most changed one is added, which is that within 4 Å whose 1s level the defect moves most, up or down. In, Ga and Zn count as bonded to O within 2.65, 2.35 and 2.5 Å, and to H within 2.45, 2.2 and 2.25, and H to O within 1.3.", "film's_making": "The film is modelled by 7 cubic, periodic and stoichiometric cells of 162 atoms, with no surface and no hydrogen of their own. A learned potential cooled each from a melt, at 10 K/ps from 1,900 to 700 K, at no pressure. 3 more of this film's cells were dropped for beginning to crystallise. r²SCAN relaxed the cells to zero pressure, though a cube keeps a shear stress of about 1 GPa, and aged them: it put a vacancy (neutral, and +2) or a proton at each O, or a hydride beside each metal atom, relaxed, undid that and relaxed again, and kept any form that was over 0.04 eV lower with no O–O or metal–metal bond. A wider search can still find lower ones. A sputtered or ALD film isn't made so, and its structure may differ.", "known_errors": "An initial-state shift can have the wrong sign beside a defect: in our first 450 or so defects, r²SCAN's hole added 0.4 to 1.0 eV at a hydroxyl, and took 0.3 to 1.0 eV from a metal with trapped electrons, 0.2 ± 0.1 from a hydride's metal and 0.1 ± 0.2 from an O beside a vacancy. Beside a charged defect that was alone, with no free carriers, the shifts would be roughly 0.2 eV higher for each positive charge and lower for each negative one, which can be 100% of them, and that isn't added. The few drawn atoms leave the zero of the shifts with a hole unsure by about 0.04 eV, or 8% of a shift of 0.5 eV. In five defects' cells, a cutoff of 600 eV or four k-points moved r²SCAN's shifts by at most 0.01 eV, or 2% of their mean size. Between gases, such shifts were within about 5% of those of PySCF with all electrons, though each metal had only two or three gases. No larger cell was tried, and no second code has repeated a film.", "lab_check": "Against hydroxyls' measured O 1s shifts in eight crystalline hydroxides and oxyhydroxides, r²SCAN's were 14% (0.16 eV) off on average, mostly too small, which passes our bar of 25%. LAK's and HSE06's were 12% off. In amorphous InGaZnO₄, ZnGa₂O₄ and ZnAl₂O₄, seven separations of O 1s from a metal's line, less the same in that metal's own oxide, were 92% (0.23 eV) off in r²SCAN, which misses that bar, though the sources themselves scatter by 0.1 to 0.3 eV. The shifts of metal–metal bonds in GaSe and InSe had the right sign and were 33% too small, but are too few for a test. No shift at a vacancy or a hydride was checked.", "series": "XPS shifts: added H atoms in amorphous In–Ga–Zn oxide (In:Ga:Zn = 2:1:3)", "cell": {"name": "cell 5, site 154", "atoms_with_no_defect": "In24 Ga12 Zn36 O90", "side_Å": 12.71, "film's_density_g/cm³": 6.06}, "charge": "−1", "hydrogen_is": "a hydroxyl", "atoms_within_4_Å_of_the_defect_or_described_below,_by_their_numbers_in_this_cell,_xyz_in_Å": "H 162: 0.00 0.00 0.00; O 89: -0.68 -0.68 -0.01; Zn 47: 0.30 -2.14 -1.21; O 155: 0.10 2.54 -0.31; Zn 41: -2.38 -0.05 -0.97; In 4: -1.79 -0.83 1.98; O 156: 1.85 -2.13 0.04; O 143: 0.41 -0.88 -2.76; Ga 27: -1.51 2.46 0.61; O 141: -1.81 1.38 2.09; O 159: 2.94 0.70 -0.68; In 9: 2.12 2.37 0.54; O 153: -2.57 1.83 -0.78; Zn 40: 3.20 -0.72 0.77; O 137: 2.69 0.57 2.10; O 154: -0.36 -0.45 3.46; O 95: -3.40 -0.83 0.53; Zn 45: 1.09 -2.95 1.66; In 20: 2.41 -0.15 -2.63; O 81: -0.82 -2.88 2.16; O 131: -2.52 -1.30 -2.38; Ga 34: -1.24 -0.76 -3.52", "about_this_form": ["In r²SCAN this form's highest filled level lies over the conduction edge or within 0.3 eV of it, so in a larger cell the band may take its electrons.", "Its H is bonded as at charge +1, and metals nearby trap the two further electrons. Except in Ga-rich films with no In, such forms nearly always lie over their site's form at +1 in HSE06, even with the Fermi level at the conduction edge.", "The film doesn't go back once this defect is undone, so its changes include a lasting rearrangement."], "atoms": [{"line": "O 1s of atom 89", "is": "a hydroxyl's O", "neighbours_(and_how_many_O_each_metal_has)": "Zn at 2.05 Å (4 O), Zn at 2.13 Å (4 O), In at 2.29 Å (6 O); H at 0.967 Å", "from_the_defect_Å": 0.97, "in_the_perfect_film": "Zn at 1.97 Å (4 O), Zn at 2.01 Å (4 O), In at 2.14 Å (6 O), In at 2.26 Å (6 O)", "moved_from_there_Å": 0.11, "initial-state_shift_in_r²SCAN_eV": 0.95, "of_which_the_change_from_the_perfect_film_eV": 1.2, "shift_with_the_hole_eV": {"r²SCAN": 1.65, "LAK": 1.78, "HSE06": 1.68}}, {"line": "In 3d of atom 9", "is": "a metal with a share of the trapped electrons", "neighbours": "O at 2.20, 2.23, 2.26 and 2.45 Å; nearest metal Zn at 2.65 Å", "from_the_defect_Å": 3.23, "in_the_perfect_film": "O at 2.12, 2.14, 2.19, 2.21, 2.26 and 2.59 Å; nearest metal Zn at 3.18 Å", "moved_from_there_Å": 2.2, "s_electrons_gained_in_r²SCAN": 0.22, "initial-state_shift_in_r²SCAN_eV": 0.11, "of_which_the_change_from_the_perfect_film_eV": 0.01, "shift_with_the_hole_eV": {"r²SCAN": -0.63, "LAK": -0.65, "HSE06": -0.75}}], "other_atoms_within_4_Å": {"columns": "the atom (and its neighbours), its distance from the defect in Å, its initial-state shift in r²SCAN, and the change in that from the perfect film, in eV", "rows": ["Zn 47 (4 O) 2.48 -0.17 0.14", "O 155 (InGa2) 2.56 0.28 0.18", "Zn 41 (4 O) 2.57 0.12 0.37", "In 4 (6 O) 2.80 0.15 0.03", "O 156 (InZn3, was In2Zn2) 2.82 -0.15 0.27", "O 143 (InGaZn) 2.93 0.14 0.28", "Ga 27 (4 O, was 5 O) 2.95 0.26 0.37", "O 141 (InGaZn2) 3.09 0.15 0.34", "O 159 (In3Zn, was In3) 3.10 -0.20 0.12", "O 153 (InGaZn) 3.25 0.08 0.34", "Zn 40 (4 O) 3.37 -0.40 -0.47", "O 137 (In3Zn) 3.46 -0.33 -0.34", "O 154 (In2Zn2, was In3Zn) 3.51 -0.56 -0.20", "O 95 (In2GaZn) 3.54 0.48 0.16", "Zn 45 (4 O) 3.56 -0.25 -0.06", "In 20 (6 O) 3.57 0.08 0.35", "O 81 (InZn3) 3.69 -0.07 -0.22", "O 131 (InGaZn) 3.70 0.18 -0.01", "Ga 34 (4 O) 3.81 0.24 0.07"]}, "initial-state_shifts_in_r²SCAN_of_the_cell's_89_O_other_than_a_hydroxyl's": {"mean_change_from_the_perfect_film_of_the_11_within_4_Å_eV": 0.08, "greatest_eV": {"here": 0.67, "at_the_same_sites_in_the_perfect_film": 0.69}, "number_over_+0.8_eV": {"here": 0, "at_the_same_sites_in_the_perfect_film": 0}}, "rough_addition_to_the_shifts_beside_the_defect_if_it_were_alone,_with_no_background_or_free_carriers,_as_a_point_charge_in_the_film's_calculated_static_permittivity_eV": -0.19, "mean_seconds_for_one_hole_on_16_vCPUs,_with_the_last_two_starting_from_r²SCAN's_orbitals": {"the start in PBEsol": 177, "r²SCAN": 326, "LAK": 518, "HSE06": 2060}, "run_times": ["r²SCAN ground state, with core levels and field gradients, in VASP, 2 runs (162 to 163 atoms): 600 to 754 s each on 16 vCPUs (AMD EPYC).", "single points with a core hole in r²SCAN, then LAK, then HSE06, in VASP, 2 runs (163 atoms): 2,804 to 3,361 s each on 16 vCPUs (AMD EPYC, Intel Xeon).", "LAK ground state, with core levels and field gradients, in VASP (163 atoms): 838 s on 16 vCPUs (AMD EPYC).", "HSE06 ground state, with core levels and field gradients, in VASP (163 atoms): 3,037 s on 16 vCPUs (Intel Xeon)."]}